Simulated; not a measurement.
{"formula": "Gd4RuCd", "space_group": "F-43m", "property": "magnetic ground state among collinear orders", "method": {"name": "r²SCAN", "program": "dft", "known_error": "On compounds whose moments are Gd's in our tests, it told rightly whether a magnet has a net moment or is an antiferromagnet in 74 of 88, and gave a net moment to 14 of the 68 antiferromagnets. Its competing phases and elements may have used any of our builds. Put on one zero, their energies agreed within 0.13 meV per atom in nine of ten, but about one magnetic run in fifty ended in another state."}, "notes": ["The moments are spins alone, and a site's is that within a sphere whose radius is about 0.4 of its atom's shortest bond.", "A label such as Gd1 counts that element's sites, in the structure's order.", "The polarisation is averaged over about 0.1 eV.", "r²SCAN can give a metal moments that are too large, or that the real one lacks, and can choose the wrong order."], "caution": "Some of these results are doubtful; see the notes after them.", "values": {"magnetic_order": "ferromagnetic", "kind_of_order_is_decided_in_this_method": false, "net_moment_μB_per_formula_unit": 30.2, "magnetisation_T": 2.19, "site_moments_μB": {"Gd1": 7.2, "Gd2": 7.39, "Gd3": 7.14, "Ru": -0.44}, "spin_polarisation_at_fermi_level_percent": 14, "list_of_orders": [{"order": "parallel spins", "energy_meV_per_magnetic_atom": 0}, {"order": "spins opposed in 2/3 of the Ru–Ru pairs at 4.37 Å, 1/3 of the Gd1–Gd2 pairs at 3.47 Å, 1/3 of the Gd2–Gd3 pairs at 3.62 Å and 2/3 of the Gd3–Ru pairs at 2.76 Å (0.2 μB on Ru)", "energy_meV_per_magnetic_atom": 6.6}, {"order": "spins opposed in none of the Gd1–Gd2 pairs at 3.47 Å and all of the Gd2–Gd3 pairs at 3.62 Å (0.1 μB on Ru)", "energy_meV_per_magnetic_atom": 21}]}, "structure": {"cell": {"a": 13.707}, "sites": [["Gd", "16e", 0.0959, 0.0959, 0.0959], ["Gd", "24f", 0.3099, 0, 0], ["Gd", "24g", 0.5591, 0.25, 0.25], ["Ru", "16e", 0.8873, 0.8873, 0.8873], ["Cd", "16e", 0.3292, 0.3292, 0.3292]], "relaxed_in": "r²SCAN", "starting_structure": "a calculated one from the Open Quantum Materials Database"}, "ground_state": {"method": "r²SCAN", "program": "dft", "energy_above_hull_meV_per_atom": 0}, "notes_on_the_results": {"notes": ["By their coarse meshes of k-points, the list's energies can be several meV off.", "The magnetic order is undecided, since the lowest states are too close to rank with confidence. One of them has opposed spins and no net moment, and the values are for another. The opposed moments on Ru are too small to count in the order's name, and over 0.5 μB they would make it ferrimagnetic.", "This is the lowest state found from 12 collinear starts. The list's distances and energies, per Gd, are from rougher runs with fewer k-points, on the structure relaxed from parallel spins. With the two compared states relaxed and with the full k-points, the best other state lies 3.6 meV per Gd higher. The list leaves out further states, from +24 up."]}}